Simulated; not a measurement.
{"formula": "Zr3RuCu2", "space_group": "P-3m1", "property": "Bader charges", "method": {"name": "r²SCAN, with Bader's analysis of the density", "program": "our DFT code", "known_error": "In our tests on over 100 crystals, our DFT code's and VASP's mean charges of an element differed by 0.01 e in the median, and by about 0.3 e at most, in perchlorates, where our DFT code's match a calculation with all the electrons."}, "notes": ["A Bader charge is not an oxidation state: in a salt it's usually smaller, and in an alloy it also counts how the atoms share the space.", "Our own script averages the atoms' charges, and gives any maximum of the density on a bond between two like atoms of a non-metal or metalloid to those atoms.", "Electrons between the atoms, as in an electride, count as an atom's unless the density has a maximum there."], "structure": {"cell": {"a": 4.6, "c": 5.673}, "sites": [["Zr", "1a", 0, 0, 0], ["Zr", "2d", "1/3", "2/3", 0.337], ["Ru", "1b", 0, 0, 0.5], ["Cu", "2d", "1/3", "2/3", 0.8455]], "relaxed_in": "r²SCAN", "starting_structure": "a calculated one from the Alexandria database"}, "values": {"mean_charges_e": {"Zr": 1.39, "Ru": -2.02, "Cu": -1.08}, "mean_basin_volumes_Å3": {"Zr": 14.7, "Ru": 24.5, "Cu": 17.8}}, "ground_state": {"method": "r²SCAN", "program": "our DFT code", "energy_above_hull_meV_per_atom": 38, "magnetic_order": "none"}, "run_times": {"this_property": ["Our DFT code, r²SCAN single point with Bader charges (6 atoms, 972 k-points): 15 s on 4 vCPUs (AMD EPYC)."]}}